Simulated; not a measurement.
{"formula": "La2CoInGa", "space_group": "P4/mmm", "property": "electric field gradients and quadrupole couplings", "method": {"name": "r²SCAN", "program": "dft", "known_error": "In our tests on 74 crystals, 83 quadrupole couplings of various elements lay typically 10% from the measured ones, and within 25% four times in five, though small ones can be far off."}, "notes": ["The gradients are for atoms at rest. Vzz is the tensor's principal value of largest size. A coupling is the size of eQVzz/h, for the isotope's tabulated quadrupole moment Q (Stone, IAEA, INDC(NDS)-0833, 2021).", "Spin–orbit coupling is left out, which can move the gradients at and beside In. In our tests it moved some heavy elements' by next to nothing, and Bi's in Bi₂Se₃ by over half.", "The remaining notes are on the crystal's structure and ground state.", "r²SCAN puts the magnetic metals Cr, Fe and Co too low in energy beside many of their compounds, so one that has been made can seem unstable, most of all where that element is among its competing phases."], "caution": "Some of these results are doubtful; see the notes after them.", "structure": {"cell": {"a": 5.246, "c": 4.67}, "sites": [["La", "2e", 0, 0.5, 0.5], ["Co", "1b", 0, 0, 0.5], ["In", "1c", 0.5, 0.5, 0], ["Ga", "1a", 0, 0, 0]], "relaxed_in": "r²SCAN", "starting_structure": "a calculated one from the Alexandria database"}, "values": {"sites": {"La": {"Vzz_1e21_V_per_m2": 12.7, "asymmetry": 0.34, "isotope": "139La", "quadrupole_coupling_size_MHz": 63.5, "highest_NQR_line_MHz": 13.4}, "Co": {"Vzz_1e21_V_per_m2": -15.1, "asymmetry": 0.0, "isotope": "59Co", "quadrupole_coupling_size_MHz": 153, "highest_NQR_line_MHz": 32.8}, "In": {"Vzz_1e21_V_per_m2": -14.4, "asymmetry": 0.0, "isotope": "115In", "quadrupole_coupling_size_MHz": 268, "highest_NQR_line_MHz": 44.7}, "Ga": {"Vzz_1e21_V_per_m2": -20.7, "asymmetry": 0.0, "Vzz_axis": "along c (towards a neighbouring Co)", "isotope": "69Ga", "quadrupole_coupling_size_MHz": 85.7, "highest_NQR_line_MHz": 42.8}}}, "ground_state": {"method": "r²SCAN", "program": "dft", "energy_above_hull_meV_per_atom": 134, "magnetic_order": "none"}, "notes_on_the_results": {"notes": ["By Löwdin's projections, Ga's p orbital along the axis of Vzz holds 0.96 electrons, and the two across it 0.63 each on average. These counts move charge from anions to cations, so they compare only between sites with like neighbours, and to about 0.03 electron. In our tests such counts followed large changes of a gradient, but not always those of about 10%.", "At La, Co and In, a coarser mesh of k-points may change the gradient by up to a quarter, or by 0.04 × 10²¹ V/m² where it is small."]}, "run_times": {"this_property": ["r²SCAN single point with electric field gradients, 2 runs (5 atoms): 57 s (1,458 k-points) and 97 s (2,904 k-points) on 4 vCPUs (Intel Xeon).", "r²SCAN single point (5 atoms, 686 k-points): 35 s on 4 vCPUs (Intel Xeon).", "Together these used 13 vCPU-minutes."]}}